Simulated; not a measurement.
{"property": "adsorption energy", "adsorbate": "ClF3", "adsorbate_name": "chlorine trifluoride", "adsorbate_formula": "ClF3", "surface": "bare MgO(100)", "series": ["Adsorption of fluorinating gases on bare MgO(100), changing the gas", "Adsorption of the compounds MF3 on bare MgO(100), changing the central atom M", "Adsorption of ClF3 on bare oxides, changing the oxide"], "definition": "The energy of the slab with one adsorbate, less those of the relaxed clean slab and the free adsorbate, so that a negative one means binding. It has no zero-point, thermal or spin–orbit term.", "method": "Plane-wave PAW DFT, with a dipole correction and Gaussian smearing of 0.01 eV, extrapolated to none. r²SCAN+rVV10 relaxed the slabs at a cutoff of 570 eV with the Γ point. rev-vdW-DF2, RPBE-D3, HSE06-D3 and ωB97M-V are self-consistent single points on those structures, at 510 eV (570 for ωB97M-V). D3 is the dftd3 library's, with zero damping for RPBE and Becke–Johnson damping for HSE06. The free adsorbate is in a box, at Γ. The DFT code's cutoffs are the middle of a smooth edge, and its single points have its search for lower electronic states. The slab's runs have no spin, and that with the adsorbate was tested for a magnetic state.", "slab": "The slab was cut from the bulk crystal, with 3 planes, of which the lowest is held. Its back is bare and relaxed. Its cell has 48 Mg and 48 O, and one adsorbate on one side, which is 0.71 per nm².", "search": "The learned potential PET-MAD with D3 and another learned potential proposed poses from 208 starts and 48 further moves. DFT took a few steps in 9 trials, and went on to relax 3. The search was for the whole molecule, and didn't look for its reactions, whose products may lie much lower. Starts were put in contact, so a barrier may lie between the gas and a structure here.", "known_errors": "Against 25 measured energies of small molecules on bare MgO, TiO₂ and ZnO, r²SCAN+rVV10 passed our check. It missed them by 0.12 eV on average (20% of their mean), always binding too strongly, and changes between like cases by 0.08 eV (23%). The other methods' errors in the energies were 9% in rev-vdW-DF2, 17% in RPBE-D3, 24% in HSE06-D3 and 19% in ωB97M-V. None of those adsorbates had Cl or F, so this case counts as unchecked. In 76 adsorptions of molecules on silicon and, less often, its oxide and nitride, mostly weak ones, the mean differences from our values corrected to CCSD(T) were 8% (0.05 eV) for r²SCAN+rVV10, 10% for rev-vdW-DF2, 12% for ωB97M-V, 15% for RPBE-D3 and 17% for HSE06-D3. In 70 random cases, two searches that were at least as thorough as this one differed by over 0.05 eV in five (by up to 1.2 eV, or about 50%), and in a sixth only one of them found a minimum with the molecule whole. So a lower structure is missed in a few per cent or more. In 25 cases, 1.3 to 2 times the area moved the energy by 0.02 eV on average (1%), and 0.19 at most. In 27 cases on nine crystalline faces, a slab half as thick again moved it by 0.01 eV on average (1%) and 0.08 at most, but on rutile TiO₂(110) the thickness moved it by up to 0.3 eV (12%).", "adsorption_energy_eV": {"r²SCAN+rVV10": -1.93, "rev-vdW-DF2": -1.82, "RPBE-D3": -1.65, "HSE06-D3": -1.62, "ωB97M-V": -1.31}, "agreement": "The 5 functionals agree on the sign. They span 0.62 eV, or 32% of r²SCAN+rVV10's value.", "lower_product_from_another_start": {"about": "So in r²SCAN+rVV10 the whole adsorbate is at best metastable. The barrier to this wasn't calculated and may be high, and other products may lie lower.", "binding": "It is split into ClF2 (bonded to the surface's Mg) and F (bonded to the surface's Mg). Within the adsorbate 1 Cl–F bond opened.", "energy_from_the_same_zero_eV": {"r²SCAN+rVV10": -1.96, "rev-vdW-DF2": -1.65, "RPBE-D3": -1.62, "HSE06-D3": -1.54, "ωB97M-V": -1.32}}, "log10_of_the_desorption_rate_per_s": {"about": "Only an estimate, which takes the binding energy for the barrier. Its prefactor of 1e16 per second is assumed, and could be off by two or three powers of ten. Each 0.1 eV of error in the energy is about another, and r²SCAN+rVV10 mostly binds too strongly, so the true rate is probably higher, and may lie outside the range. A reaction may come first.", "150 °C": {"r²SCAN+rVV10": -7, "range_over_the_functionals": [-7, 0]}, "300 °C": {"r²SCAN+rVV10": -1, "range_over_the_functionals": [-1, 4]}}, "in_r²SCAN+rVV10": {"geometry": {"about": "A bond here is a distance within 0.4 Å of the sum of two covalent radii, or 0.3 Å with H.", "binding": "2 of its F are each bonded to 1 Mg of the surface; its Cl is bonded to 1 O of the surface.", "bonds_to_the_surface": {"adsorbate F (which had bonds to 1 Cl) to surface Mg (which had bonds to 5 O)": {"ang": [2.05, 2.05], "bond_index_ICOBI": [0.09, 0.09]}, "adsorbate Cl (which had bonds to 3 F) to surface O (which had bonds to 5 Mg)": {"ang": [1.94], "bond_index_ICOBI": [0.54]}}, "height_of_its_lowest_F_over_the_outermost_Mg_and_O_ang": 2.1, "its_most_changed_bonds_free_and_adsorbed_ang": {"Cl–F": [[1.614, 1.761], [1.713, 1.857], [1.713, 1.855]]}, "angles_free_and_adsorbed_deg": {"at its bonded Cl": [[87.7, 87.7, 175.5], [91.4, 91.5, 177.1]]}, "largest_move_in_the_slab_but_for_H_ang": {"O": 0.2}, "shortest_distance_to_its_periodic_images_ang": 9.61}, "parts_of_the_energy_eV": {"straining_the_slab": 0.56, "straining_the_adsorbate": 0.6, "joining_the_two_in_those_shapes": -3.09}, "rVV10's_term_within_the_whole_eV": -0.22, "bader_charges_e": {"net_on_the_adsorbate's_atoms": -0.56, "at_its_closest_bonds_before_and_after": {"adsorbate F (which had bonds to 1 Cl)": [-0.47, -0.57], "surface Mg (which had bonds to 5 O)": [1.74, 1.75], "adsorbate Cl (which had bonds to 3 F)": [1.31, 1.04], "surface O (which had bonds to 5 Mg)": [-1.74, -1.32]}}, "dipole_of_the_free_adsorbate_debye": 0.57, "shift_of_the_vacuum_level_on_adsorption_eV": 0.99, "vibrations": {"about": "Harmonic and unscaled. The slab is fixed but for atoms bonded to the adsorbate (unless 6.5 or more times as heavy as their partner), so some modes are partly the slab's. The zero-point change is with all of it fixed. The adsorbed list has only modes with over 12% of their kinetic energy on the adsorbate, so it may lack the Cl–O stretching against the surface, in which mostly the slab's lighter atom moves. Modes against the surface are rough, and those under 100 cm⁻¹ aren't listed.", "free_per_cm": [741, 699, 522, 418, 326, 309], "adsorbed_per_cm": [585, 563, 483, 437, 416, 401, 392, 337, 311, 295, 289, 278, 244, 170, 165, 130, 117], "change_of_zero_point_energy_on_adsorption_eV": 0.02}, "structure": {"about": "In Å, from the slab's nearest atom, with z along the outward normal.", "cell_ang": [[11.866, 0.0, 0.0], [0.0, 11.866, 0.0], [0.0, 0.0, 25.0]], "adsorbate": ["Cl 0.00 0.00 1.94", "F 1.31 -1.31 1.89", "F 0.00 0.00 3.70", "F -1.31 1.31 1.89"], "nearest_atoms_of_the_slab": ["O 0.00 0.00 0.00", "Mg 1.56 -1.56 -0.12", "Mg -1.56 1.56 -0.12", "O 0.02 2.97 -0.22", "O 2.97 0.02 -0.22", "O -2.97 -0.02 -0.22", "O -0.02 -2.97 -0.22", "Mg 1.55 1.55 -0.24", "Mg -1.55 -1.55 -0.24", "O -2.99 2.99 -0.21", "O 2.99 -2.99 -0.21", "Mg 4.46 -1.48 -0.23", "Mg 1.48 -4.46 -0.23", "Mg -4.46 1.48 -0.23", "Mg -1.48 4.46 -0.23"]}}, "orbital_levels_from_the_vacuum_eV": {"about": "A thin slab's edges differ from a thick crystal's, and may be those of either face. An empty level within 1.2 eV of the vacuum is left out.", "r²SCAN+rVV10": {"clean_slab_over_the_whole_zone": {"highest_filled": -5.45, "lowest_empty": -1.36}, "free_adsorbate": {"highest_filled": -8.42, "lowest_empty": -4.98}, "with_the_adsorbate_on_the_mesh": {"highest_filled": -6.42, "lowest_empty": -4.21, "shares_of_those_on_the_adsorbate": [0.0, 0.95]}}, "HSE06": {"clean_slab_over_the_whole_zone": {"highest_filled": -6.1, "lowest_empty": -1.22}, "free_adsorbate": {"highest_filled": -9.54, "lowest_empty": -4.42}, "with_the_adsorbate_on_the_mesh": {"highest_filled": -7.12, "lowest_empty": -3.77, "shares_of_those_on_the_adsorbate": [0.0, 0.95]}}}, "runs_below": "They are those on the slab with its adsorbate, and any that ran out of memory. The references' had like inputs, and are left out with their warnings. The first steps were stopped after six on purpose, which the DFT code can call a failure.", "run_times": ["relaxations with a learned potential, and not DFT (100 atoms): 22 s on one shared H100.", "search for poses with the learned potential PET-MAD-S 1.6.0 and D3 (100 atoms): 873 s on 16 vCPUs (AMD EPYC).", "r²SCAN+rVV10 first steps from several poses in the DFT code, 3 runs (100 atoms): 180 to 764 s each on 8 vCPUs (AMD EPYC, Intel Xeon).", "r²SCAN+rVV10 relaxation, 3 runs (100 atoms): 53 to 180 s each on 8 vCPUs (AMD EPYC).", "r²SCAN+rVV10 forces at displaced structures, for vibrations, in the DFT code (100 atoms): 2,081 s on 8 vCPUs (Intel Xeon).", "r²SCAN+rVV10 single point, 3 runs (100 atoms): 124 to 378 s each on 8 vCPUs (AMD EPYC).", "rev-vdW-DF2 and RPBE single points, 2 runs (100 atoms): 34 to 967 s each on 8 vCPUs (AMD EPYC, Intel Xeon).", "HSE06 single point, 2 runs (100 atoms): 453 to 1,556 s each on 8 vCPUs (AMD EPYC, Intel Xeon).", "ωB97M-V single point (100 atoms): 1,123 s on 8 vCPUs (Intel Xeon).", "run in the DFT code that needed more memory: 5,200 s on 8 vCPUs (AMD EPYC).", "ωB97M-V single point (100 atoms): 2,748 s on 16 vCPUs (AMD EPYC)."]}